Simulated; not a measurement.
{"formula": "Ag2ZnSnS4", "space_group": "I-4", "property": "band gap", "method": {"name": "HSE06, without phonons or spin–orbit coupling, but for the values that name the coupling", "program": "dft", "known_error": "In our tests on 80 compounds of Cu or Ag, HSE06 missed the measured gap by 0.35 eV on average, and was usually too narrow."}, "notes": ["The change that spin–orbit coupling makes to the gap is from HSE06 made self-consistent with it."], "values": {"band_gap_eV": 1.64, "gap_type": "direct", "valence_top_at": "Γ", "conduction_bottom_at": "Γ", "least_direct_gap_eV": 1.64, "band_gap_with_spin_orbit_eV": 1.63, "least_direct_gap_with_spin_orbit_eV": 1.63}, "structure": {"cell": {"a": 5.82, "c": 10.853}, "sites": [["Ag", "2a", 0, 0, 0], ["Ag", "2c", 0, 0.5, 0.25], ["Zn", "2b", 0, 0, 0.5], ["Sn", "2d", 0, 0.5, 0.75], ["S", "8g", 0.2238, 0.2448, 0.6213]], "relaxed_in": "r²SCAN", "starting_structure": "a calculated one from the Alexandria database"}, "ground_state": {"method": "r²SCAN", "program": "dft", "energy_above_hull_meV_per_atom": 0, "band_gap_eV": 0.96, "band_gap_with_spin_orbit_eV": 0.95, "magnetic_order": "none"}, "run_times": {"this_property": ["HSE06 single point with band energies (8 atoms, 75 k-points, bands at 1 k-point): 53 s on 16 vCPUs (Intel Xeon).", "HSE06 single point (8 atoms, 3×3×3 k-mesh): 18 s on 16 vCPUs (AMD EPYC).", "HSE06+SOC single point (8 atoms, 3×3×3 k-mesh): 71 s on 16 vCPUs (AMD EPYC).", "Together these used 38 vCPU-minutes."]}}